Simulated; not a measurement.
{"formula": "InGaS2", "space_group": "I4/mcm", "property": "Seebeck coefficient against doping and temperature", "of": {"carriers": "electrons"}, "method": {"name": "Boltzmann equation at a constant relaxation time, on r²SCAN's bands with spin–orbit coupling", "program": "The DFT code and BoltzTraP2 26.3.1", "known_error": "In our tests on six undoped semimetals at 300 K, it had the wrong sign in four, and missed the measured coefficients by 9 to 177 μV/K. In later tests with the DFT code on ScAs and WSi₂, whose bands overlap by over 1 eV, it had the right signs, and missed their small coefficients by up to 7 μV/K. Our only test on a doped crystal whose bands overlap by over 0.1 eV in r²SCAN was Cu₃SbSe₄, which is really a semiconductor, and there it missed measured coefficients by up to 340 μV/K."}, "notes": ["BoltzTraP2 interpolated the bands from 657 k-points that symmetry leaves distinct, and misses further points near the edges by about 1 meV.", "Each mass is that of one parabolic band with as many electrons and the same conductivity or Seebeck coefficient. Those are of the electrons alone, and count the undoped crystal's own among them.", "The values without an axis are for grains of all orientations side by side.", "While one sign of carrier conducts, the coefficient depends on how the relaxation time changes with energy, and not on its length. The second set of values has scattering in proportion to the density of states, which in doped crystals missed measurements by more, nearly always falling short, and sometimes had the wrong sign. Among undoped semimetals it had the measured sign in CoSi, NbP, NbAs, TaAs and ScAs, but on r²SCAN's bands not in Fe₂VAl.", "Doping only moves the Fermi level in the static crystal's bands, which is crude at 10²¹ per cm³. Phonon drag and polarons are left out, and whether the crystal can be so doped or so heated isn't calculated."], "caution": "Some of these results are doubtful; see the notes after them.", "structure": {"cell": {"a": 7.892, "c": 5.907}, "sites": [["In", "4c", 0, 0, 0], ["Ga", "4b", 0, 0.5, 0.25], ["S", "8h", 0.156, 0.656, 0]], "relaxed_in": "r²SCAN", "starting_structure": "a calculated one from the Alexandria database"}, "values": {"net_doping_per_cm3": [1e+18, 1e+19, 1e+20, 1e+21], "seebeck_coefficient_microvolt_per_K": {"300 K": [-1, -7, -31, null], "600 K": [0, -8, -52, null], "900 K": [-3, -9, -55, null]}, "seebeck_coefficient_with_scattering_by_density_of_states_microvolt_per_K": {"300 K": [-95, -93, -13, null], "600 K": [-87, -83, -34, null], "900 K": [-78, -75, -48, null]}, "seebeck_coefficient_by_axis_microvolt_per_K": {"a": {"300 K": [72, 65, -31, null], "600 K": [92, 83, -31, null], "900 K": [96, 89, -4, null]}, "c": {"300 K": [-35, -37, -31, null], "600 K": [-41, -45, -57, null], "900 K": [-43, -47, -69, null]}}, "conductivity_over_relaxation_time_1e18_per_ohm_m_s": {"300 K": [9.8, 9.9, 18, null], "600 K": [13, 13, 19, null], "900 K": [18, 18, 22, null]}, "conductivity_over_relaxation_time_by_axis_1e18_per_ohm_m_s": {"a": {"300 K": [4.7, 4.3, 5.1, null], "600 K": [6.0, 5.7, 5.6, null], "900 K": [7.7, 7.5, 7.0, null]}, "c": {"300 K": [20, 21, 44, null], "600 K": [27, 28, 46, null], "900 K": [38, 38, 52, null]}}, "undoped_seebeck_coefficient_microvolt_per_K": {"300 K": -1, "600 K": 0, "900 K": -2}, "undoped_seebeck_coefficient_with_scattering_by_density_of_states_microvolt_per_K": {"300 K": -95, "600 K": -87, "900 K": -78}, "undoped_seebeck_coefficient_by_axis_microvolt_per_K": {"a": {"300 K": 73, "600 K": 93, "900 K": 97}, "c": {"300 K": -35, "600 K": -40, "900 K": -43}}, "undoped_conductivity_over_relaxation_time_1e18_per_ohm_m_s": {"300 K": 9.8, "600 K": 13, "900 K": 18}, "undoped_conductivity_over_relaxation_time_by_axis_1e18_per_ohm_m_s": {"a": {"300 K": 4.7, "600 K": 6.0, "900 K": 7.7}, "c": {"300 K": 20, "600 K": 27, "900 K": 37}}, "undoped_carriers_of_each_sign_per_cm3": {"300 K": 3.5e+19, "600 K": 5e+19, "900 K": 7.2e+19}, "fermi_level_above_the_conduction_band_bottom_eV": {"300 K": [0.19, 0.2, 0.35, null], "600 K": [0.22, 0.23, 0.35, null], "900 K": [0.26, 0.27, 0.36, null]}, "conductivity_mass_in_electron_masses": {"300 K": [0.13, 0.13, 0.16, null], "600 K": [0.14, 0.14, 0.16, null], "900 K": [0.15, 0.16, 0.17, null]}, "seebeck_mass_in_electron_masses": {"300 K": [0.2, 0.2, 0.23, null], "600 K": [0.21, 0.21, 0.23, null], "900 K": [0.23, 0.23, 0.24, null]}, "highest_power_factor_over_relaxation_time_1e10_W_per_m_K2_s": {"300 K": 1.7, "600 K": 6.6, "900 K": 14}, "doping_at_that_power_factor_per_cm3": {"300 K": 1e+20, "600 K": 3e+20, "900 K": 3e+20}, "seebeck_coefficient_at_that_power_factor_microvolt_per_K": {"300 K": -28, "600 K": -42, "900 K": -54}, "overlap_of_these_bands_eV": 0.22}, "ground_state": {"method": "r²SCAN", "program": "dft", "energy_above_hull_meV_per_atom": 19, "magnetic_order": "none"}, "notes_on_the_results": {"notes": ["The undoped crystal's own electrons and holes change the coefficient by 10 μV/K or more up to 10¹⁹ per cm³ at 300 K, up to 10²⁰ at 600 K and up to 10²⁰ at 900 K, and the second set's often at heavier doping and lower temperature too. Those values hang on the overlap, and on giving electrons and holes the same relaxation time. r²SCAN can close a real gap. HSE06 gives these bands no gap.", "The bands have an overlap of 0.22 eV, against an overlap of 0.23 eV without spin–orbit coupling. A narrow gap or an overlap can change much with the method, and these results with it.", "Within 0.3 eV of their bottom, the conduction bands have minima at the zone-boundary point k = (1, 0, 0) (one valley). Here k is in the reciprocal axes of the conventional cell. Valleys with a barrier of under 15 meV between them count as one.", "If the real crystal has a gap, even HSE06 may leave it too narrow or closed, since the structure was relaxed without one, which can move the bonds that set it.", "The undoped values hang on the overlap, and the coefficient above all on the assumption that electrons and holes have the same relaxation time.", "A null Seebeck coefficient at one doping is where the Fermi level would lie over 0.5 eV beyond the overlap, which wasn't calculated.", "The highest power factor is sought among the dopings of 10¹⁷ to 10²¹ per cm³ that give the coefficient the carriers' own sign, and leave the Fermi level within 0.5 eV of the overlap. At 300, 600 and 900 K its coefficient is under 100 μV/K in size, so the carriers' own conduction of heat would leave a poor thermoelectric."]}, "run_times": {"this_property": ["r²SCAN+SOC single point with band energies, 4 runs (8 atoms, 7×7×7 k-mesh): from 14 s (bands at 36 k-points) to 32 s (bands at 253 k-points) on 16 vCPUs (AMD EPYC), summing to 98 s.", "BoltzTraP2, band interpolation and Boltzmann transport (8 atoms, 3 bands, 657 irreducible k-points): 13 s on 4 vCPUs (Intel Xeon).", "BoltzTraP2, band interpolation and search for valleys (8 atoms, 3 bands, 657 irreducible k-points): 12 s on 4 vCPUs (Intel Xeon).", "Together these used 28 vCPU-minutes."]}}